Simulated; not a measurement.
{"material": "amorphous SiO₂/largely crystalline HfO₂ with an oxide layer of 50% Tl and 50% Y", "family": "dipole layers between amorphous silica and largely crystalline hafnia", "design": {"dopant": "Y", "codopant": "Tl", "share": 50}, "added_cations_1e14_per_cm2": {"Tl": 3.63, "Y": 3.63}, "method": "Learned potentials made this structure. NEP89 quenched the two films, and PET-MAD relaxed them, and then, with every mass set to 25 u, melted the middle of the stack at 5000 K, held it at 3200 K for 4.5 ps, cooled it to 1400 K in 9 ps and then to 100 K, and relaxed it. r²SCAN at 500 eV (PAW, Γ point, dipole correction) then relaxed it for up to 12 steps, towards 0.12 eV/Å. Atoms tagged 0 stayed where the potentials put them, and those tagged 2 moved as one body. The undoped stacks' and crystalline oxides' values were calculated beforehand in the DFT code, with the same PAW files. A threshold shift is the vacuum step of a blank, which is the same stack with a layer of HfO₂, less this stack's.", "check_against_measurements": "This method missed its check: for six elements, differences between mean shifts were 0.32 V off, where 0.25 was allowed and predicting no change gives 0.44. That supports a large change's direction, and not its size. The other quantities are unchecked. No measured shift was compared for Tl. Measured with Y alone, in other stacks: −0.14 V for 0.1 nm of its oxide, and −0.22 V for 0.7 nm (Zheng et al., IEEE Transactions on Electron Devices, 2022).", "limits": "There is no silicon channel, gate metal or fixed charge, and the layer was put at the interface by hand. The potentials have no explicit long-range electrostatics. PET-MAD's energies favour large dipoles more than r²SCAN's do, so it probably exaggerates differences between layers. The slab's free faces can set its gap. The melt's height is fixed by an assumed volume for each oxide, which the added thickness mostly repeats.", "note": "This is one small glass. Its step scatters from glass to glass by 0.6 to 1.2 V, depending on the layer, so only the mean of many is a prediction. A state's shares are as the DFT code divides it among the atoms, and another division would give other shares.", "zero_of_the_shifts": "The blank only adds HfO₂ to HfO₂, which should shift nothing, yet its vacuum step lies 0.26 ± 0.05 V from that of the stack with no layer, for an unknown cause. So the zero of these shifts is unsure by about that much, and those from the blank were mostly more negative than the measured ones.", "threshold_shift_of_all_cells_V": {"mean": -0.823, "standard_error": 0.08, "cells": 124, "mean_from_the_stack_with_no_layer": -0.56}, "r2SCAN": {"vacuum_step_hafnia_less_silica_eV": -1.35, "slab_gap_eV": 4.013, "highest_filled_state_shares": {"O": 0.7, "Si": 0.02, "Hf": 0.01, "Y": 0.01, "Tl": 0.27}, "lowest_empty_state_shares": {"O": 0.3, "Si": 0.01, "Hf": 0.02, "Y": 0.05, "Tl": 0.62}, "threshold_shift_V": 0.334, "largest_force_left_eV_per_angstrom": 0.224, "dopants": {"Tl": {"effective_coordination_number": 4.27, "oxygen_bond_angstrom": 2.748, "share_of_its_oxygens_on_Si": 0.83, "share_of_its_oxygens_on_Hf": 0.39}, "Y": {"effective_coordination_number": 5.2, "oxygen_bond_angstrom": 2.246, "share_of_its_oxygens_on_Si": 0.29, "share_of_its_oxygens_on_Hf": 0.76}}, "Si_O_Si_bridges": 44, "oxygens_on_one_Si": 9, "O_O_bonds": 0}, "structure_from_the_learned_potentials": {"cell_angstrom": [10.5, 10.5, 29.0], "elements": "O Si O O O Si Si Si Si O O Si O O O O Si O O O O O O Si O Si O O O O O Si O O O O Si O O Si O O Si O Si Si O O O Si Si Si Si O Si Si O Si O O O Si Si O O O O O O O O O O Hf O O O Hf Hf Hf O O O Hf O O O O Hf Hf Hf Hf O Hf Hf O O O O O Hf Hf O O O Hf Hf Hf O O O O O O O Hf O O O O O O O Hf O O Hf Hf Hf O O Hf O O O O Hf O O O O O O Hf Y Y O O Tl O Tl Tl O O Y O O O Y Tl", "tags": "1001110111111100000110001101011101111010101110000101000111010000011100012222111221212111111121221122212122212222111211122112121221112211221122121111111111111111", "positions_angstrom": [[4.857, 9.083, 12.611], [4.524, 10.298, 5.816], [1.972, 4.996, 6.362], [3.311, 0.242, 9.628], [2.377, 4.772, 10.992], [4.232, 1.31, 10.444], [3.104, 3.962, 6.932], [10.19, 6.83, 12.288], [5.808, 8.726, 11.29], [0.944, 8.805, 10.205], [8.989, 6.4, 13.278], [0.875, 9.479, 11.724], [4.031, 1.049, 12.03], [7.64, 2.534, 9.881], [4.598, 0.019, 7.454], [3.506, 0.895, 5.153], [0.924, 6.164, 6.827], [7.426, 4.479, 6.209], [9.435, 8.549, 8.526], [0.872, 5.834, 12.729], [7.024, 9.797, 11.345], [1.912, 10.171, 6.758], [0.801, 6.593, 8.396], [9.848, 1.529, 6.16], [0.019, 8.392, 12.624], [8.266, 6.786, 14.708], [3.828, 8.836, 5.592], [7.24, 1.7, 12.075], [4.62, 3.964, 6.265], [2.373, 3.797, 13.502], [4.749, 5.434, 10.368], [0.034, 7.665, 9.421], [3.237, 8.404, 8.11], [5.727, 0.978, 9.946], [8.057, 5.474, 15.666], [3.489, 6.165, 13.136], [3.719, 10.222, 12.919], [7.57, 10.186, 7.409], [8.037, 3.513, 13.859], [2.565, 8.672, 6.636], [0.219, 0.412, 11.951], [9.697, 3.078, 6.567], [6.804, 3.009, 12.95], [6.183, 7.165, 11.632], [6.053, 5.586, 11.283], [2.15, 1.126, 6.036], [9.974, 0.565, 7.473], [9.91, 5.659, 6.443], [6.497, 2.114, 6.796], [3.58, 4.409, 9.974], [7.138, 0.727, 6.226], [7.256, 0.971, 10.55], [8.919, 4.444, 6.915], [8.658, 4.427, 8.533], [4.135, 9.626, 8.739], [7.386, 4.015, 9.385], [5.095, 8.837, 9.816], [2.361, 5.156, 12.61], [6.092, 4.233, 8.411], [2.342, 9.514, 12.451], [2.488, 2.455, 6.932], [8.942, 10.105, 8.291], [6.124, 3.7, 6.868], [1.508, 7.546, 6.153], [8.492, 1.073, 5.381], [7.385, 5.179, 10.49], [8.561, 0.302, 9.717], [9.91, 6.786, 10.664], [3.309, 4.565, 8.397], [6.03, 0.002, 5.28], [0.724, 1.404, 5.303], [3.897, 2.84, 10.183], [3.498, 2.644, 22.029], [5.248, 3.761, 22.311], [0.002, 5.171, 21.829], [5.242, 5.132, 23.78], [5.443, 2.281, 16.59], [7.08, 10.449, 19.625], [7.083, 5.6, 19.689], [7.001, 1.178, 23.42], [6.999, 10.421, 21.838], [5.185, 4.852, 15.451], [1.747, 10.382, 23.792], [5.29, 3.014, 18.454], [6.996, 7.895, 22.021], [5.203, 9.442, 20.114], [1.73, 9.129, 20.17], [9.033, 0.918, 18.993], [10.412, 10.17, 19.689], [3.299, 10.445, 19.754], [0.11, 5.158, 19.628], [1.99, 2.7, 18.312], [3.487, 5.172, 21.829], [6.951, 3.717, 15.624], [8.752, 3.76, 22.313], [8.745, 5.134, 23.78], [3.914, 1.582, 18.859], [0.206, 6.213, 17.747], [8.754, 10.382, 23.79], [5.249, 10.382, 23.793], [5.246, 9.012, 22.32], [3.576, 5.466, 19.712], [3.495, 10.42, 21.836], [3.421, 9.462, 18.034], [0.001, 2.645, 22.031], [3.492, 6.423, 23.414], [1.749, 3.762, 22.317], [8.589, 2.779, 18.452], [0.0, 10.422, 21.832], [10.495, 7.896, 22.024], [5.252, 2.325, 23.84], [1.741, 7.575, 23.844], [8.736, 3.988, 20.16], [5.341, 6.636, 19.889], [6.759, 1.876, 19.287], [3.5, 1.175, 23.42], [6.972, 4.262, 18.093], [7.079, 7.115, 18.066], [4.885, 8.36, 16.204], [1.751, 2.324, 23.847], [5.246, 7.572, 23.842], [6.919, 7.531, 14.301], [3.685, 0.206, 14.464], [6.994, 6.425, 23.409], [8.95, 6.432, 19.594], [6.991, 5.171, 21.825], [5.265, 8.023, 18.206], [8.747, 9.013, 22.316], [0.001, 1.174, 23.42], [10.325, 8.92, 18.101], [1.742, 6.4, 19.888], [9.09, 7.388, 17.645], [7.003, 2.646, 22.026], [8.742, 7.575, 23.841], [2.391, 2.217, 16.433], [1.829, 3.889, 20.159], [1.744, 9.013, 22.317], [3.494, 7.896, 22.03], [5.249, 4.107, 20.207], [6.008, 4.371, 12.392], [1.745, 5.133, 23.791], [8.75, 2.325, 23.847], [8.635, 9.233, 20.219], [10.495, 6.427, 23.414], [3.83, 3.145, 14.951], [1.795, 7.773, 18.251], [0.063, 3.498, 18.273], [6.343, 9.877, 17.873], [8.041, 9.962, 13.681], [1.454, 0.993, 19.275], [10.491, 2.472, 10.719], [0.795, 0.68, 14.572], [8.39, 2.626, 16.52], [5.804, 2.512, 14.128], [4.929, 6.864, 14.6], [3.532, 4.097, 18.175], [3.657, 6.75, 18.073], [9.178, 7.747, 15.672], [4.638, 0.072, 16.466], [10.367, 4.135, 15.111]]}, "structure_after_r2SCAN": {"cell_angstrom": [10.5, 10.5, 29.0], "elements": "O Si O O O Si Si Si Si O O Si O O O O Si O O O O O O Si O Si O O O O O Si O O O O Si O O Si O O Si O Si Si O O O Si Si Si Si O Si Si O Si O O O Si Si O O O O O O O O O O Hf O O O Hf Hf Hf O O O Hf O O O O Hf Hf Hf Hf O Hf Hf O O O O O Hf Hf O O O Hf Hf Hf O O O O O O O Hf O O O O O O O Hf O O Hf Hf Hf O O Hf O O O O Hf O O O O O O Hf Y Y O O Tl O Tl Tl O O Y O O O Y Tl", "tags": "1001110111111100000110001101011101111010101110000101000111010000011100012222111221212111111121221122212122212222111211122112121221112211221122121111111111111111", "positions_angstrom": [[4.861, 9.156, 12.538], [4.524, 10.298, 5.816], [1.972, 4.996, 6.362], [3.316, 0.262, 9.609], [2.259, 4.702, 10.929], [4.233, 1.339, 10.431], [3.104, 3.962, 6.932], [10.038, 6.803, 12.255], [5.839, 8.771, 11.251], [0.992, 8.693, 10.175], [8.787, 6.481, 13.236], [0.893, 9.376, 11.675], [3.929, 1.093, 12.006], [7.668, 2.533, 9.883], [4.598, 0.019, 7.454], [3.506, 0.895, 5.153], [0.924, 6.164, 6.827], [7.426, 4.479, 6.209], [9.435, 8.549, 8.526], [0.583, 5.637, 12.65], [7.046, 9.848, 11.362], [1.912, 10.171, 6.758], [0.801, 6.593, 8.396], [9.848, 1.529, 6.16], [0.034, 8.316, 12.591], [7.973, 6.768, 14.626], [3.828, 8.836, 5.592], [7.287, 1.756, 12.102], [4.62, 3.964, 6.265], [2.133, 3.62, 13.399], [4.663, 5.487, 10.393], [0.001, 7.63, 9.411], [3.237, 8.404, 8.11], [5.741, 1.006, 9.994], [7.868, 5.524, 15.75], [3.162, 6.062, 13.111], [3.669, 10.229, 12.857], [7.57, 10.186, 7.409], [7.89, 3.643, 13.914], [2.565, 8.672, 6.636], [0.281, 0.354, 11.681], [9.697, 3.078, 6.567], [6.752, 3.057, 12.932], [6.188, 7.208, 11.545], [6.01, 5.624, 11.251], [2.15, 1.126, 6.036], [9.974, 0.565, 7.473], [9.91, 5.659, 6.443], [6.497, 2.114, 6.796], [3.534, 4.424, 9.977], [7.138, 0.727, 6.226], [7.28, 0.98, 10.594], [8.919, 4.444, 6.915], [8.658, 4.427, 8.533], [4.135, 9.626, 8.739], [7.387, 4.01, 9.386], [5.136, 8.872, 9.778], [2.097, 5.009, 12.548], [6.092, 4.233, 8.411], [2.339, 9.438, 12.417], [2.488, 2.455, 6.932], [8.942, 10.105, 8.291], [6.124, 3.7, 6.868], [1.508, 7.546, 6.153], [8.492, 1.073, 5.381], [7.34, 5.187, 10.471], [8.574, 0.313, 9.71], [9.786, 6.795, 10.627], [3.309, 4.565, 8.397], [6.03, 0.002, 5.28], [0.724, 1.404, 5.303], [3.929, 2.872, 10.169], [3.06, 2.407, 21.905], [4.811, 3.523, 22.186], [-0.436, 4.933, 21.705], [4.804, 4.894, 23.655], [5.134, 2.079, 16.477], [6.659, 10.231, 19.517], [6.633, 5.374, 19.573], [6.563, 0.94, 23.296], [6.561, 10.184, 21.714], [4.865, 4.647, 15.434], [1.31, 10.144, 23.668], [4.885, 2.782, 18.33], [6.558, 7.657, 21.897], [4.77, 9.203, 20.006], [1.287, 8.877, 20.056], [8.605, 0.645, 18.842], [9.973, 9.889, 19.551], [2.836, 10.21, 19.651], [-0.313, 4.905, 19.492], [1.601, 2.432, 18.162], [3.049, 4.934, 21.705], [6.673, 3.652, 15.625], [8.314, 3.522, 22.189], [8.307, 4.897, 23.656], [3.543, 1.3, 18.706], [-0.229, 5.943, 17.59], [8.316, 10.144, 23.666], [4.811, 10.145, 23.669], [4.808, 8.775, 22.196], [3.139, 5.223, 19.586], [3.058, 10.183, 21.712], [2.958, 9.194, 17.97], [-0.437, 2.407, 21.907], [3.054, 6.185, 23.29], [1.311, 3.524, 22.193], [8.192, 2.514, 18.36], [-0.438, 10.185, 21.708], [10.057, 7.659, 21.9], [4.814, 2.087, 23.716], [1.303, 7.338, 23.72], [8.32, 3.741, 20.038], [4.888, 6.408, 19.796], [6.36, 1.662, 19.186], [3.062, 0.938, 23.296], [6.57, 4.048, 17.951], [6.618, 6.902, 17.984], [4.444, 8.213, 16.136], [1.314, 2.087, 23.723], [4.809, 7.335, 23.718], [6.525, 7.284, 14.223], [3.651, 0.25, 14.381], [6.556, 6.188, 23.285], [8.519, 6.171, 19.439], [6.554, 4.933, 21.701], [4.812, 7.826, 18.134], [8.309, 8.775, 22.192], [-0.437, 0.936, 23.296], [9.877, 8.614, 18.02], [1.3, 6.15, 19.745], [8.617, 7.089, 17.469], [6.565, 2.408, 21.902], [8.304, 7.337, 23.717], [2.166, 1.894, 16.341], [1.415, 3.638, 20.036], [1.307, 8.775, 22.193], [3.056, 7.658, 21.906], [4.846, 3.879, 20.076], [5.937, 4.396, 12.35], [1.308, 4.895, 23.667], [8.312, 2.088, 23.723], [8.198, 8.998, 20.112], [10.057, 6.189, 23.29], [3.608, 2.813, 14.793], [1.351, 7.522, 18.104], [-0.324, 3.234, 18.158], [5.89, 9.684, 17.784], [7.241, 9.953, 14.128], [1.038, 0.74, 19.15], [10.723, 2.152, 9.973], [0.142, 1.342, 13.833], [8.073, 2.462, 16.426], [5.716, 2.492, 14.051], [4.544, 6.634, 14.65], [3.121, 3.845, 18.067], [3.234, 6.503, 17.946], [8.733, 7.853, 15.586], [4.136, -0.053, 16.492], [10.182, 4.227, 15.281]]}, "run_times": ["melt and quench of 2 cells with the learned potential PET-MAD, 64 runs (160 atoms): 2,143 to 5,660 s each on 4 vCPUs (AMD EPYC, Intel Xeon).", "r²SCAN relaxation, 124 runs (160 atoms): 97 to 1,588 s each on 16 vCPUs (AMD EPYC, Intel Xeon).", "HSE06 single point, 4 runs (160 atoms): 531 to 1,010 s each on 16 vCPUs (AMD EPYC, Intel Xeon)."]}